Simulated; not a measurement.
{"formula": "SrScBS4", "space_group": "P2_1/m", "property": "Bader charges", "method": {"name": "r²SCAN, with Bader's analysis of the density", "program": "our DFT code", "known_error": "In our tests on over 100 crystals, our DFT code's and VASP's mean charges of an element differed by 0.01 e in the median, and by about 0.3 e at most, in perchlorates, where our DFT code's match a calculation with all the electrons."}, "notes": ["Sites are numbered by element in the order of the structure's list, and are given only where an element's atoms differ by 0.05 e or more.", "A Bader charge is not an oxidation state: in a salt it's usually smaller, and in an alloy it also counts how the atoms share the space.", "Our own script averages the atoms' charges, and gives any maximum of the density on a bond between two like atoms of a non-metal or metalloid to those atoms.", "The remaining notes are on the crystal's structure and ground state.", "The gap in r²SCAN is typically 20 to 30% too narrow, by our tests."], "values": {"mean_charges_e": {"Sr": 1.57, "Sc": 1.88, "B": 1.65, "S": -1.28}, "charges_of_unlike_sites_e": {"S1": -1.31, "S2": -1.25, "S3": -1.27}, "mean_basin_volumes_Å3": {"Sr": 18.6, "Sc": 10.6, "B": 3.5, "S": 26.7}}, "structure": {"cell": {"a": 5.992, "b": 6.264, "c": 7.788, "beta": 107.39}, "sites": [["Sr", "2e", 0.2315, 0.25, 0.433], ["Sc", "2e", 0.269, 0.25, 0.9464], ["B", "2e", 0.7216, 0.25, 0.8228], ["S", "2e", 0.9111, 0.25, 0.6576], ["S", "2e", 0.9194, 0.25, 0.0668], ["S", "4f", 0.4873, 0.509, 0.2194]], "relaxed_in": "r²SCAN", "starting_structure": "a calculated one from the Alexandria database"}, "ground_state": {"method": "r²SCAN", "program": "our DFT code", "energy_above_hull_meV_per_atom": 81, "magnetic_order": "none"}, "run_times": {"this_property": ["Our DFT code, r²SCAN single point with Bader charges (14 atoms, 150 k-points): 13 s on 16 vCPUs (AMD EPYC)."]}}